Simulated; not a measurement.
{"material": "amorphous Si₀.₇P₀.₃O₂.₁₅ on monolayer WSe₂", "family": "amorphous insulators on monolayer channels", "design": {"channel": "WSe2", "host": "Si", "guest": "P", "share": 0.3, "nitrogen": 0}, "what": "one periodic stack of amorphous Si₀.₇P₀.₃O₂.₁₅ and monolayer WSe₂, with two interfaces", "formula": "W12H8O90P12Se24Si28", "method": "A stack is periodic, with one perfect trigonal prismatic sheet of 12 formula units between the two faces of a film of the insulator. The film was melted and quenched alone by the learned potential PET-MAD, with every mass set to 25 u, and four hydrogens on each face, which extra anions balance (two H₂O in an oxide). Restraints kept it within 21 Å, the anions apart, and each hydrogen on an anion near its face. That potential, with D3's dispersion, laid the sheet on the film and set the stack's height. Then r²SCAN+rVV10 relaxed its atoms for up to about eight steps at Γ, and r²SCAN at one other k-point lined up the sheet and the film's middle by the potentials at their atoms. The insulator's edges are medians over 6 cells of the glass alone, which PET-MAD quenched and r²SCAN relaxed. They are from PBE0 with 1/ε∞ of exact exchange, in one snapshot of PET-MAD's zero-point and 300 K vibrations. The sheet is cut from the 2H crystal, as r²SCAN+rVV10 relaxes that. Its edges are the free sheet's in HSE06, each moved as spin–orbit coupling moves r²SCAN's. The code is our DFT code, but for the crystal, the spin–orbit shifts and the glass's ε∞, which are VASP's.", "check_against_measurements": {"summary": "This method failed its check, against 20 barriers for holes by photoemission on MoS₂ and WS₂ of one or more layers. A change of insulator was 1.31 eV off (root mean square), where 0.5 was allowed and predicting no change gives 1.28. The values were 1.0 eV off, and the worst, one each of TiO₂ and ZnO, 2.5 eV. Three changes of channel on silica were 0.95 eV off, against 0.57. Six conduction edges by internal photoemission were from 0.4 eV too low to 1.4 eV too high. These figures are from before hydrogen was tethered to the anions in the melt. The channel's gap, which the barrier for electrons subtracts, is unchecked, as are the density, the permittivity and the bonds.", "properties": {}}, "caveats": ["The barriers rest on the dipoles of the film's faces, which the potential and the assumed amount of hydrogen set, and the standard errors leave that out. The potential feels no long-range field, and nothing keeps a film unpolarised. So a stack's barriers are for the film's middle, between faces whose own can differ by 2 eV. An insulator that is grown on a sheet may meet it quite differently, and its screening of the sheet's gap isn't included.", "A stack has a gap if r²SCAN gives it over 0.3 eV at its one k-point. The others are averaged in, and the mean is unsound if they are the majority.", "By our own rule, a cell is partly crystallised if its cations' strongest Bragg peak is over half a perfect crystal's. Glassy ones have 0.15 to 0.4 of it, and some lie between.", "The hybrid's gaps of these glasses can miss those of real films by about 2 eV either way. Silica's is 9.9 eV against a measured 8.9 (Afanas'ev and Stesmans, 2000).", "The quick quench leaves defects in some films, such as molecules of water, or silicon with under four anions."], "against_photoemission": "This very pair wasn't compared. In the check's SiO₂ on multilayer WSe₂, the insulator's conduction edge over the channel's valence edge is 0.41 eV below one group's measured value. This design may miss by another amount.", "this_stack": {"electron_barrier_ev": 2.89, "hole_barrier_ev": 4.712, "r2scan_gap_at_one_k_point_ev": 2.295}, "mean_of_all_stacks": {"electron_barrier_ev": 2.41, "hole_barrier_ev": 5.197, "percent_with_a_gap": 68.75}, "partly_crystallised": false, "strongest_bragg_peak_of_the_cations": 0.23, "closest_pair_across_without_hydrogen": {"atoms": "Se–O", "angstrom": 2.99}, "hydrogens_on_no_anion": 0, "oxygens_with_two_or_more_hydrogens": 1, "silicons_with_under_four_anions": 0, "quench_ps": 13.8, "structure_from_learned_potential": {"lattice_angstrom": [[11.424, 0.0, 0.0], [-5.712, 9.894, 0.0], [0.0, 0.0, 26.234]], "sites_fractional": [["W", 0.1623, 0.6684, 0.0693], ["Se", 0.8283, 0.3342, 0.0062], ["Se", 0.8291, 0.3354, 0.1331], ["W", 0.3286, 0.0006, 0.0706], ["Se", 0.9955, 0.6683, 0.006], ["Se", 0.9956, 0.6672, 0.1332], ["W", 0.1623, 0.1666, 0.0709], ["Se", 0.829, 0.8342, 0.0067], ["Se", 0.8286, 0.8345, 0.1335], ["W", 0.3294, 0.5017, 0.07], ["Se", 0.9967, 0.1679, 0.0074], ["Se", 0.9943, 0.1682, 0.1326], ["W", 0.4955, 0.8347, 0.0703], ["Se", 0.1632, 0.5015, 0.0061], ["Se", 0.163, 0.5027, 0.1323], ["W", 0.4959, 0.3344, 0.0705], ["Se", 0.1625, 0.001, 0.0072], ["Se", 0.1617, 0.0004, 0.1342], ["W", 0.6621, 0.6676, 0.0699], ["Se", 0.3278, 0.3325, 0.0079], ["Se", 0.3288, 0.3349, 0.1339], ["W", 0.8277, 0.0003, 0.0701], ["Se", 0.4956, 0.6682, 0.0068], ["Se", 0.4956, 0.6678, 0.1335], ["W", 0.6622, 0.1682, 0.0703], ["Se", 0.3298, 0.8354, 0.0065], ["Se", 0.3281, 0.8334, 0.1335], ["W", 0.8288, 0.5013, 0.0695], ["Se", 0.4952, 0.1674, 0.0071], ["Se", 0.4956, 0.1677, 0.1339], ["W", 0.9955, 0.834, 0.0702], ["Se", 0.6612, 0.5006, 0.0063], ["Se", 0.663, 0.5018, 0.1329], ["W", 0.9953, 0.336, 0.0695], ["Se", 0.6619, 0.0015, 0.0071], ["Se", 0.6621, 0.0014, 0.1337], ["O", 0.4899, 0.827, 0.8023], ["Si", 0.681, 0.2028, 0.7487], ["O", 0.9744, 0.9293, 0.8561], ["O", 0.7414, 0.4189, 0.4661], ["P", 0.5806, 0.8128, 0.3529], ["O", 0.385, 0.053, 0.7028], ["Si", 0.4776, 0.2907, 0.7718], ["O", 0.527, 0.263, 0.3273], ["O", 0.2924, 0.1629, 0.3755], ["O", 0.5478, 0.3301, 0.6497], ["O", 0.7153, 0.9283, 0.352], ["O", 0.3002, 0.5884, 0.4605], ["O", 0.7537, 0.9036, 0.8226], ["O", 0.8123, 0.895, 0.5573], ["P", 0.0792, 0.4611, 0.279], ["Si", 0.3389, 0.6575, 0.4068], ["P", 0.4813, 0.0139, 0.6848], ["O", 0.274, 0.746, 0.8659], ["Si", 0.9478, 0.2071, 0.7675], ["O", 0.3763, 0.272, 0.7248], ["O", 0.0974, 0.1757, 0.244], ["O", 0.1735, 0.6142, 0.7815], ["O", 0.9402, 0.0941, 0.5054], ["O", 0.9548, 0.469, 0.2976], ["O", 0.648, 0.4711, 0.2519], ["Si", 0.9035, 0.8651, 0.5979], ["P", 0.3061, 0.0095, 0.8299], ["O", 0.2907, 0.8804, 0.3177], ["O", 0.3668, 0.4597, 0.5265], ["O", 0.4028, 0.4735, 0.2812], ["Si", 0.9226, 0.5409, 0.3463], ["O", 0.0132, 0.666, 0.8381], ["Si", 0.1518, 0.1209, 0.5969], ["O", 0.8422, 0.8554, 0.4634], ["O", 0.5836, 0.4971, 0.5671], ["O", 0.2043, 0.5896, 0.2743], ["Si", 0.43, 0.8582, 0.8551], ["O", 0.526, 0.0473, 0.3403], ["O", 0.7273, 0.3055, 0.6993], ["Si", 0.1851, 0.8015, 0.365], ["Si", 0.8004, 0.3513, 0.4295], ["O", 0.5617, 0.0925, 0.6358], ["O", 0.0383, 0.6971, 0.3441], ["O", 0.5441, 0.8471, 0.8896], ["O", 0.2891, 0.7298, 0.5909], ["Si", 0.4457, 0.2857, 0.3747], ["Si", 0.6636, 0.0572, 0.6029], ["O", 0.566, 0.8976, 0.5915], ["P", 0.4328, 0.5256, 0.3333], ["O", 0.7846, 0.4715, 0.5557], ["Si", 0.8691, 0.5713, 0.6003], ["O", 0.2462, 0.7221, 0.3954], ["O", 0.4753, 0.8199, 0.3129], ["O", 0.8751, 0.7143, 0.5968], ["O", 0.7917, 0.5173, 0.6571], ["O", 0.5866, 0.2373, 0.7833], ["O", 0.4783, 0.3949, 0.8138], ["Si", 0.6539, 0.4342, 0.5171], ["O", 0.1505, 0.4991, 0.5416], ["O", 0.3547, 0.4046, 0.649], ["O", 0.7056, 0.2326, 0.2839], ["O", 0.3217, 0.0692, 0.4695], ["O", 0.9658, 0.1265, 0.8164], ["O", 0.556, 0.6978, 0.5294], ["O", 0.8644, 0.1334, 0.2679], ["O", 0.6271, 0.4403, 0.7338], ["O", 0.1866, 0.189, 0.5412], ["O", 0.5672, 0.6499, 0.8353], ["O", 0.0546, 0.1633, 0.6286], ["Si", 0.2162, 0.4984, 0.7737], ["Si", 0.2414, 0.4694, 0.5021], ["O", 0.2174, 0.9933, 0.8768], ["O", 0.3259, 0.5475, 0.3628], ["O", 0.936, 0.1195, 0.7183], ["P", 0.4375, 0.9324, 0.2989], ["O", 0.0271, 0.3628, 0.2297], ["Si", 0.7034, 0.1128, 0.4921], ["Si", 0.222, 0.055, 0.4225], ["Si", 0.1546, 0.5783, 0.5933], ["O", 0.4622, 0.4352, 0.37], ["Si", 0.4386, 0.4953, 0.8413], ["O", 0.1662, 0.9069, 0.399], ["P", 0.8223, 0.9401, 0.4995], ["O", 0.7051, 0.2519, 0.3809], ["O", 0.1445, 0.3274, 0.4736], ["O", 0.4319, 0.0038, 0.8519], ["O", 0.461, 0.9746, 0.2459], ["Si", 0.4323, 0.7854, 0.6202], ["Si", 0.4816, 0.1743, 0.4749], ["O", 0.4986, 0.7774, 0.4039], ["O", 0.5675, 0.6719, 0.3359], ["O", 0.1792, 0.4984, 0.6401], ["O", 0.8481, 0.036, 0.8996], ["Si", 0.5953, 0.8012, 0.837], ["O", 0.8124, 0.2167, 0.7768], ["Si", 0.099, 0.1752, 0.4907], ["O", 0.3459, 0.1383, 0.8025], ["O", 0.559, 0.0877, 0.4711], ["O", 0.7927, 0.0933, 0.6381], ["P", 0.5284, 0.5583, 0.5272], ["O", 0.2874, 0.1613, 0.6289], ["O", 0.0776, 0.355, 0.7678], ["Si", 0.1655, 0.7192, 0.8199], ["O", 0.411, 0.4587, 0.9013], ["Si", 0.3206, 0.52, 0.6635], ["O", 0.1124, 0.0882, 0.4454], ["O", 0.4229, 0.8617, 0.6732], ["O", 0.5113, 0.2728, 0.4259], ["O", 0.5344, 0.2724, 0.5235], ["O", 0.444, 0.6598, 0.6415], ["O", 0.7142, 0.1472, 0.5526], ["O", 0.0749, 0.3362, 0.3107], ["O", 0.0178, 0.5847, 0.6032], ["O", 0.0644, 0.9592, 0.5876], ["P", 0.0165, 0.2331, 0.2618], ["Si", 0.9136, 0.0725, 0.6591], ["P", 0.893, 0.9961, 0.8491], ["O", 0.228, 0.8778, 0.7964], ["O", 0.3101, 0.5301, 0.7246], ["O", 0.8724, 0.9146, 0.6525], ["P", 0.6262, 0.2057, 0.3309], ["O", 0.5912, 0.5171, 0.4809], ["O", 0.7044, 0.97, 0.4877], ["Si", 0.3886, 0.2879, 0.6635], ["O", 0.3024, 0.4916, 0.8214], ["O", 0.7748, 0.52, 0.34], ["O", 0.5978, 0.0493, 0.7257], ["O", 0.8221, 0.2403, 0.4611], ["O", 0.9305, 0.4674, 0.3985], ["P", 0.6725, 0.4033, 0.6853], ["H", 0.6356, 0.3814, 0.2485], ["H", 0.558, 0.4592, 0.2565], ["H", 0.8039, 0.1724, 0.2749], ["H", 0.7328, 0.5139, 0.3063], ["H", 0.9167, 0.0791, 0.9261], ["H", 0.1234, 0.9773, 0.8691], ["H", 0.9856, 0.7318, 0.8448], ["H", 0.4704, 0.4342, 0.9182]]}, "structure_after_r2scan": {"lattice_angstrom": [[11.424, 0.0, 0.0], [-5.712, 9.894, 0.0], [0.0, 0.0, 26.234]], "sites_fractional": [["W", 0.1133, 0.685, 0.0684], ["Se", 0.7791, 0.35, 0.0053], ["Se", 0.7797, 0.3507, 0.1332], ["W", 0.2792, 0.0166, 0.0693], ["Se", 0.9456, 0.6841, 0.0051], ["Se", 0.9463, 0.6835, 0.1326], ["W", 0.1134, 0.1827, 0.0702], ["Se", 0.7785, 0.8492, 0.0053], ["Se", 0.7788, 0.8501, 0.133], ["W", 0.2789, 0.5165, 0.0696], ["Se", 0.9473, 0.1838, 0.0067], ["Se", 0.9443, 0.1826, 0.1321], ["W", 0.4459, 0.8505, 0.0692], ["Se", 0.1134, 0.5174, 0.0052], ["Se", 0.1129, 0.52, 0.1321], ["W", 0.4443, 0.3493, 0.0695], ["Se", 0.1126, 0.017, 0.0058], ["Se", 0.1125, 0.0155, 0.1335], ["W", 0.6119, 0.6842, 0.0692], ["Se", 0.277, 0.3485, 0.0065], ["Se", 0.279, 0.3501, 0.134], ["W", 0.7775, 0.0152, 0.0689], ["Se", 0.4443, 0.6825, 0.0057], ["Se", 0.4456, 0.6839, 0.1333], ["W", 0.6131, 0.1838, 0.0693], ["Se", 0.2805, 0.8516, 0.0051], ["Se", 0.2791, 0.85, 0.1329], ["W", 0.7797, 0.5166, 0.069], ["Se", 0.4458, 0.1837, 0.0057], ["Se", 0.446, 0.1832, 0.1332], ["W", 0.9456, 0.8502, 0.0692], ["Se", 0.6119, 0.5164, 0.0062], ["Se", 0.6123, 0.5172, 0.1322], ["W", 0.946, 0.3519, 0.0691], ["Se", 0.612, 0.0171, 0.0053], ["Se", 0.6128, 0.0168, 0.133], ["O", 0.4992, 0.8176, 0.8051], ["Si", 0.6912, 0.2048, 0.7487], ["O", 0.9842, 0.9457, 0.8711], ["O", 0.7559, 0.4147, 0.4604], ["P", 0.5918, 0.8082, 0.3534], ["O", 0.3972, 0.05, 0.7005], ["Si", 0.4586, 0.2534, 0.7799], ["O", 0.5395, 0.2591, 0.3244], ["O", 0.3046, 0.1529, 0.3739], ["O", 0.5666, 0.3336, 0.6527], ["O", 0.7275, 0.922, 0.3541], ["O", 0.3179, 0.5906, 0.4627], ["O", 0.7641, 0.8902, 0.8275], ["O", 0.8332, 0.8978, 0.5565], ["P", 0.0965, 0.4566, 0.2787], ["Si", 0.3499, 0.6539, 0.4077], ["P", 0.4967, 0.0147, 0.6826], ["O", 0.2831, 0.7252, 0.8704], ["Si", 0.9516, 0.1978, 0.7675], ["O", 0.3928, 0.2671, 0.728], ["O", 0.1102, 0.1663, 0.2455], ["O", 0.1749, 0.5947, 0.786], ["O", 0.9592, 0.0961, 0.5044], ["O", 0.9682, 0.4629, 0.2935], ["O", 0.6623, 0.4895, 0.2521], ["Si", 0.922, 0.8646, 0.5971], ["P", 0.2994, 0.9811, 0.837], ["O", 0.3059, 0.8766, 0.3189], ["O", 0.3886, 0.4575, 0.5255], ["O", 0.4106, 0.4749, 0.2812], ["Si", 0.9367, 0.5354, 0.3421], ["O", 0.0164, 0.6301, 0.8484], ["Si", 0.1697, 0.1229, 0.5987], ["O", 0.8629, 0.8562, 0.4631], ["O", 0.6039, 0.4911, 0.5655], ["O", 0.221, 0.5862, 0.2781], ["Si", 0.4373, 0.8402, 0.8591], ["O", 0.5414, 0.0446, 0.3378], ["O", 0.7438, 0.3124, 0.702], ["Si", 0.1959, 0.7944, 0.364], ["Si", 0.8167, 0.347, 0.4247], ["O", 0.5779, 0.0932, 0.6337], ["O", 0.0526, 0.6917, 0.3402], ["O", 0.5519, 0.8277, 0.8922], ["O", 0.3108, 0.7258, 0.5885], ["Si", 0.4568, 0.278, 0.3719], ["Si", 0.6795, 0.0573, 0.6007], ["O", 0.584, 0.8969, 0.5903], ["P", 0.4424, 0.5214, 0.3338], ["O", 0.8118, 0.4787, 0.5481], ["Si", 0.8913, 0.5718, 0.5951], ["O", 0.253, 0.7132, 0.3959], ["O", 0.4891, 0.8152, 0.3127], ["O", 0.8955, 0.7146, 0.5941], ["O", 0.8154, 0.5061, 0.6493], ["O", 0.5893, 0.2322, 0.7826], ["O", 0.4757, 0.3707, 0.8181], ["Si", 0.6748, 0.4321, 0.5126], ["O", 0.169, 0.4883, 0.5428], ["O", 0.373, 0.4061, 0.6539], ["O", 0.7171, 0.229, 0.2796], ["O", 0.3396, 0.0634, 0.4678], ["O", 0.9692, 0.1163, 0.8157], ["O", 0.5776, 0.6948, 0.5318], ["O", 0.8783, 0.1324, 0.2656], ["O", 0.6754, 0.4837, 0.729], ["O", 0.2025, 0.1906, 0.5428], ["O", 0.573, 0.6347, 0.8331], ["O", 0.0703, 0.1615, 0.631], ["Si", 0.2232, 0.4848, 0.775], ["Si", 0.262, 0.4665, 0.5018], ["O", 0.2152, 0.9741, 0.8832], ["O", 0.3371, 0.541, 0.3655], ["O", 0.9354, 0.1084, 0.7183], ["P", 0.4503, 0.927, 0.2978], ["O", 0.0529, 0.3618, 0.2288], ["Si", 0.7211, 0.1113, 0.4893], ["Si", 0.2365, 0.0474, 0.4218], ["Si", 0.1752, 0.5756, 0.5922], ["O", 0.4702, 0.4262, 0.3683], ["Si", 0.4448, 0.4815, 0.8433], ["O", 0.1757, 0.8978, 0.3992], ["P", 0.8428, 0.9418, 0.4986], ["O", 0.7195, 0.2478, 0.377], ["O", 0.1679, 0.3262, 0.4718], ["O", 0.4296, 0.9823, 0.8569], ["O", 0.4686, 0.9644, 0.2444], ["Si", 0.4519, 0.7843, 0.6195], ["Si", 0.4993, 0.1706, 0.4718], ["O", 0.5085, 0.7753, 0.4042], ["O", 0.5782, 0.6662, 0.3382], ["O", 0.1986, 0.5008, 0.641], ["O", 0.8394, 0.0521, 0.8971], ["Si", 0.6043, 0.7869, 0.8386], ["O", 0.8196, 0.2134, 0.7781], ["Si", 0.1189, 0.1744, 0.4908], ["O", 0.3371, 0.106, 0.8054], ["O", 0.5767, 0.084, 0.4678], ["O", 0.8092, 0.0935, 0.6353], ["P", 0.5499, 0.5554, 0.527], ["O", 0.3062, 0.1662, 0.6305], ["O", 0.0868, 0.3419, 0.7651], ["Si", 0.167, 0.693, 0.8274], ["O", 0.4213, 0.4566, 0.9035], ["Si", 0.3383, 0.5221, 0.6662], ["O", 0.1318, 0.0842, 0.447], ["O", 0.4395, 0.8627, 0.6712], ["O", 0.5251, 0.2678, 0.4229], ["O", 0.5553, 0.2704, 0.52], ["O", 0.4629, 0.6608, 0.6437], ["O", 0.7289, 0.1457, 0.5499], ["O", 0.0865, 0.3299, 0.3109], ["O", 0.0411, 0.5876, 0.5986], ["O", 0.0837, 0.9612, 0.589], ["P", 0.0318, 0.228, 0.2612], ["Si", 0.925, 0.0682, 0.6587], ["P", 0.8966, 0.9996, 0.8547], ["O", 0.2204, 0.8506, 0.804], ["O", 0.3225, 0.5319, 0.7269], ["O", 0.8856, 0.9109, 0.6513], ["P", 0.6397, 0.2027, 0.3269], ["O", 0.6122, 0.5187, 0.4793], ["O", 0.7235, 0.9689, 0.4864], ["Si", 0.4091, 0.2897, 0.6665], ["O", 0.3065, 0.4714, 0.8222], ["O", 0.7882, 0.5126, 0.3374], ["O", 0.6115, 0.0521, 0.7242], ["O", 0.8389, 0.2377, 0.4577], ["O", 0.9475, 0.4623, 0.3941], ["P", 0.6982, 0.4178, 0.6854], ["H", 0.6438, 0.4004, 0.2423], ["H", 0.5739, 0.4825, 0.2553], ["H", 0.8185, 0.1728, 0.2709], ["H", 0.7449, 0.5145, 0.3045], ["H", 0.8951, 0.0969, 0.9273], ["H", 0.1232, 0.97, 0.8781], ["H", 0.9855, 0.6853, 0.8645], ["H", 0.495, 0.4737, 0.9261]]}, "definitions": "The barrier for holes is the channel's valence edge less the insulator's, and that for electrons is the insulator's conduction edge less the channel's. By our own rule, the glass's valence edge passes over one filled level for every 20 anions, which in oxides usually puts it 0.2 to 0.7 eV under the highest, and with nitrogen can put it further. Its conduction edge passes over up to as many empty levels that are spread over fewer than ten atoms.", "run_times": ["r²SCAN and HSE06 on the channel in our DFT code, 2 runs (3 to 12 atoms): 24 to 45 s each on 16 vCPUs (AMD EPYC, Intel Xeon).", "melt, quench and vibrations of the glass with PET-MAD, 6 runs (107 atoms): 1,689 to 2,292 s each on 4 vCPUs (AMD EPYC).", "r²SCAN relaxation of the glass in our DFT code, 6 runs (107 atoms): 137 to 376 s each on 16 vCPUs (AMD EPYC).", "levels of the glass in our DFT code, once with HSE06 and twice with dielectric-dependent PBE0, 6 runs (107 atoms): 205 to 397 s each on 16 vCPUs (AMD EPYC, Intel Xeon).", "melt and quench of the film with PET-MAD, 16 runs (138 atoms): 915 to 2,946 s each on 4 vCPUs (AMD EPYC, Intel Xeon).", "relaxation of the sheet on the film with PET-MAD and D3, 16 runs (174 atoms): 350 to 771 s each on 4 vCPUs (AMD EPYC).", "r²SCAN+rVV10 relaxation of the stack in our DFT code, 16 runs (174 atoms): 78 to 376 s each on 16 vCPUs (AMD EPYC, Intel Xeon)."]}